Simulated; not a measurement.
{"film": "amorphous TiO₂", "guest": "Mg", "charge": "+2", "method": "Plane-wave PAW DFT in our DFT code, at Γ, in fixed periodic cells with one added atom of the guest. Many starts were proposed by a learned potential, and r²SCAN found every structure here, with a cutoff of 330 eV, coarse grids and a held total spin. Energies are single points at those structures, with a free spin and the program's search for lower electronic states, in r²SCAN, r²SCAN+rVV10 and PBEsol at 570 eV, and in HSE06 and DD-PBE0 at 510 eV. (The cutoffs are smooth, and the program's warnings quote their upper ends, 10% higher.) Another method may prefer another site, spin or path than r²SCAN's. DD-PBE0 is PBE0 with 1/ε∞ of exact exchange, here 0.18. A full shell with a wide gap was tested for a magnetic state only in r²SCAN. There is no spin–orbit coupling, and no thermal or zero-point term. A cell's highest filled and lowest empty Kohn–Sham levels are given where they lie at the guest, shifted for its images, which can put them outside the gap.", "cells": "The film is modelled by 6 periodic cells, with no surface, which were chosen from 8 for a low energy and a wide gap. First the learned potential PET-MAD-S 1.6 quenched them from the melt at a median rate of about 50 K/ps, with springs to keep hot anions from pairing. r²SCAN, in an earlier build of our DFT code, then aged each by keeping whichever of over 100 local disturbances lowered it, and r²SCAN+rVV10 relaxed it to zero stress. This record uses 3 of them.", "check_against_measurements": "This film and charge haven't been checked. In the method's main check, which it missed, singly charged ions' barriers in SiO₂ and As₂Se₃ were about a quarter too low. Six looser comparisons were from 56% too low to 31% too high, and four disputed or doubtful measurements were missed by factors of 2 to 9.", "known_errors": "Cells' barriers scatter by a median 21% of their mean. A missed chain leaves a barrier too high, and a missed site too low. Searched twice as hard from another seed, 11 barriers under 2.8 eV moved by a mean of 7% (37% at worst). Higher ones are usually too high: 11 moved by a mean of 12% (39% at worst), mostly downwards. The RPA, at r²SCAN's structures, differed from 113 full shells' barriers by a mean of 4%, and VASP's r²SCAN from 14 barriers by 1%. In cells four times as large, 9 barriers at charge +1 moved by a mean of 1.4%, and 3 other saddles weren't found again. Real films have rarer and deeper traps, and other defects, than a few small cells do.", "film_alone": {"atoms_in_a_cell": {"O": 72, "Ti": 36}, "density_g_per_cm3": 3.83, "r²SCAN_permittivity_at_Γ_as_a_median_of_three_cells": {"static": 33.0, "optical": 5.44}, "gap_at_Γ_eV": {"r²SCAN": 3.01, "r²SCAN+rVV10": 3.01, "PBEsol": 2.63, "HSE06": 4.2, "DD-PBE0": 4.3}}, "definitions": "A cell's barrier is the highest top on the lowest chain of hops found that takes the guest from its lowest site to a site at least 10 Å away, and counts from the lowest site. The search, in r²SCAN, pulled the guest from the low sites in many directions, ran elastic bands between some of them, converged the saddles that mattered, and relaxed to both sides of each. The other methods were run only at the first site and r²SCAN's one or two highest tops, so they can miss their own highest. It's that atom's own barrier, with no field and no other defect. The charge is the whole cell's, and the barrier has no correction for its images. The film's strain energy is that of its atoms as they stand, with the guest taken away, over the untouched film. Its lasting change compares the last site with the first, each emptied and relaxed. Two of the film's atoms count as bonded up to 0.33 Å over their covalent radii's sum, unless both are Si, Ge, B or P and they share two or more N, O or C neighbours. A bond is listed as broken or made only if their distance also changes by over 0.5 Å, and a metal's contacts with metals, Si or Ge aren't listed.", "this_charge's_mean_energy_over_the_stablest_at_mid-gap_eV": {"r²SCAN": 0.0, "HSE06": 0.0}, "mean_barrier_eV": {"r²SCAN": 2.24, "r²SCAN+rVV10": 2.26, "PBEsol": 2.06, "HSE06": 2.23, "DD-PBE0": 2.2}, "methods_spread_percent_of_r²SCAN's": 9, "methods_agree_on_the_cells'_order": true, "rates": {"about": "log₁₀ of the rate a second of such a move, from each method's mean barrier, with an assumed prefactor of 10¹³ a second, no field, and the film and the charge unchanged. An error of 0.2 eV is 1.5 powers of ten at 400 °C.", "100 °C": {"r²SCAN": -17.3, "r²SCAN+rVV10": -17.5, "PBEsol": -14.8, "HSE06": -17.1, "DD-PBE0": -16.7, "r²SCAN's_slowest_and_fastest_cells": [-19.8, -15.4]}, "400 °C": {"r²SCAN": -3.8, "r²SCAN+rVV10": -3.9, "PBEsol": -2.4, "HSE06": -3.7, "DD-PBE0": -3.5, "r²SCAN's_slowest_and_fastest_cells": [-5.2, -2.7]}}, "by_cell": {"cell 1": {"search": "311 pulls and 21 bands met 100 sites and 28 converged saddles, in 9,825 force calls, of which the last 4,184 gained little or nothing.", "barrier_eV": {"r²SCAN": 2.43, "r²SCAN+rVV10": 2.44, "PBEsol": 2.23, "HSE06": 2.48, "DD-PBE0": 2.43}, "r²SCAN": {"lowest_site": {"film's_bonds_changed": {"broken": {"Ti–O": 3}, "made": {"Ti–O": 3}}, "neighbours_Å": "O 2.03, O 2.04, O 2.06, O 2.07", "guest's_Bader_charge_e": 1.78, "cell's_moment_μB": 0, "film's_strain_energy_eV": 1.83, "atoms_within_3.6_Å_of_the_guest_xyz": "O 1.71 1.09 0.10; O 0.26 -1.20 1.63; O -0.70 1.78 0.77; O -0.78 -0.81 -1.74; O -3.04 0.40 0.45; O -1.84 2.00 -1.51; O 2.55 -0.67 -1.71; Ti 0.70 3.00 0.82; O 0.50 0.88 3.14; O -2.21 -1.25 2.25; Ti -1.74 0.57 -2.87; Ti -0.54 -0.76 3.30; Ti 2.95 0.85 1.53; Ti -2.50 2.34 0.28; O 0.54 3.29 -1.11; O -0.14 1.50 -3.22; Ti -0.71 -2.53 -2.39; Ti 1.70 -2.31 2.16"}, "highest_top": {"distance_from_the_lowest_site_Å": 4.8, "film's_bonds_changed_since_then": {"broken": {"Ti–O": 4}, "made": {"Ti–O": 4}}, "neighbours_Å": "O 1.82, O 1.86, O 1.93, O 1.93", "guest's_Bader_charge_e": 1.73, "cell's_moment_μB": 0, "film's_strain_energy_eV": 2.49, "atoms_within_3.6_Å_of_the_guest_xyz": "O 0.06 0.80 -1.64; O 1.46 -1.03 0.53; O -1.68 -0.94 -0.05; O -0.96 1.08 1.29; Ti -2.55 0.76 0.11; Ti 0.52 -2.37 1.38; O 1.94 0.87 2.05; O 1.31 -1.57 -2.17; Ti 1.64 0.23 -2.48; Ti 3.04 0.10 0.62; Ti 0.02 0.79 3.04; O 0.09 -1.26 2.94; O 0.68 3.20 0.20; Ti -1.23 0.81 -3.05; O 0.17 -3.38 -0.26; O -2.73 1.11 -1.72; O 3.13 0.35 -1.32; Ti -0.97 3.14 1.30"}, "hops": [{"top_eV": 1.63, "neighbours_at_the_top_Å": "O 1.92, O 1.93, O 2.00, O 2.28, O 2.41", "next_site_eV": 0.81, "neighbours_there_Å": "O 1.98, O 2.01, O 2.07, O 2.11, O 2.13, O 2.29, O 2.67", "guest_moves_Å": 3.9, "film's_largest_move_Å": 0.9, "lesser_sites_passed": 2}, {"top_eV": 2.43, "neighbours_at_the_top_Å": "O 1.82, O 1.86, O 1.93, O 1.93", "next_site_eV": 1.01, "neighbours_there_Å": "O 2.05, O 2.07, O 2.09, O 2.12, O 2.16, O 2.52", "guest_moves_Å": 7.0, "film's_largest_move_Å": 0.5, "lesser_sites_passed": 7}, {"top_eV": 2.27, "neighbours_at_the_top_Å": "O 1.88, O 1.89, O 1.95, O 2.22, O 2.45, O 2.52", "next_site_eV": 0.48, "neighbours_there_Å": "O 2.00, O 2.00, O 2.01, O 2.03, O 2.15, O 2.37", "guest_moves_Å": 3.8, "film's_largest_move_Å": 1.2, "lesser_sites_passed": 1}, {"top_eV": 1.71, "neighbours_at_the_top_Å": "O 1.95, O 1.97, O 1.97, O 2.05, O 2.32, O 2.59", "next_site_eV": 1.27, "neighbours_there_Å": "O 2.00, O 2.06, O 2.08, O 2.09, O 2.12, O 2.34", "guest_moves_Å": 2.2, "film's_largest_move_Å": 1.2}, {"top_eV": 1.76, "neighbours_at_the_top_Å": "O 1.98, O 2.05, O 2.12, O 2.21, O 2.25", "next_site_eV": 0.81, "neighbours_there_Å": "O 1.97, O 2.01, O 2.05, O 2.08, O 2.08, O 2.14", "guest_moves_Å": 3.5, "film's_largest_move_Å": 0.7, "lesser_sites_passed": 1}, {"top_eV": 1.51, "neighbours_at_the_top_Å": "O 1.95, O 1.96, O 2.08, O 2.10, O 2.41, O 2.49", "next_site_eV": 1.02, "neighbours_there_Å": "O 1.98, O 2.05, O 2.08, O 2.15, O 2.22, O 2.38", "guest_moves_Å": 2.0, "film's_largest_move_Å": 1.2, "lesser_sites_passed": 2}], "film's_bonds_changed_at_the_end": {"broken": {"Ti–O": 9}, "made": {"Ti–O": 14}}, "lasting_change_in_the_film_eV": 0.19}}, "cell 2": {"search": "5 paths that a learned potential proposed, 269 pulls and 28 bands met 62 sites and 16 converged saddles, in 7,138 force calls, of which the last 3,738 gained little or nothing.", "barrier_eV": {"r²SCAN": 2.2, "r²SCAN+rVV10": 2.21, "PBEsol": 2.03, "HSE06": 2.19, "DD-PBE0": 2.16}, "r²SCAN": {"lowest_site": {"film's_bonds_changed": "none", "neighbours_Å": "O 2.00, O 2.06, O 2.08, O 2.18, O 2.20, O 2.64", "guest's_Bader_charge_e": 1.78, "cell's_moment_μB": 0, "film's_strain_energy_eV": 1.53, "atoms_within_3.6_Å_of_the_guest_xyz": "O -0.37 -0.57 -1.88; O 0.46 0.85 1.82; O 1.17 -1.71 0.08; O -1.61 -0.74 1.27; O -0.10 2.15 -0.45; O 2.01 0.49 -1.65; O 2.88 0.21 0.64; Ti -0.08 2.76 1.26; O -1.27 -2.76 -0.73; Ti -1.52 0.35 2.74; Ti 2.88 -1.15 -0.71; Ti 1.11 -0.44 -3.00; O -1.83 2.05 1.80; Ti 2.27 0.56 2.40; Ti 0.43 -3.35 0.15; O -1.94 1.44 -2.44; Ti -0.44 2.53 -2.31; Ti -1.38 -2.09 -2.45; Ti -2.38 -2.48 0.89"}, "highest_top": {"distance_from_the_lowest_site_Å": 3.0, "film's_bonds_changed_since_then": {"broken": {"Ti–O": 3}, "made": {"Ti–O": 2}}, "neighbours_Å": "O 1.97, O 1.98, O 2.00, O 2.21, O 2.42, O 2.44", "guest's_Bader_charge_e": 1.77, "cell's_moment_μB": 0, "film's_strain_energy_eV": 2.79, "atoms_within_3.6_Å_of_the_guest_xyz": "O 0.63 -1.85 0.23; O 1.25 0.46 -1.46; O -0.70 1.42 1.23; O -1.78 -0.92 0.92; O 2.10 -0.12 1.20; O -2.02 0.69 -1.19; Ti -2.41 1.02 0.50; O -0.07 -1.44 -2.27; Ti -0.81 -2.46 1.18; Ti 2.75 -0.84 -0.51; O -0.19 -0.44 3.03; O 1.68 2.79 0.30; Ti 0.54 0.31 -3.27; Ti 0.66 -2.98 -1.44; Ti -0.20 1.53 3.03; Ti 2.07 2.31 -1.58; O 3.31 1.07 -0.51; Ti 2.82 1.70 1.36"}, "hops": [{"top_eV": 2.2, "neighbours_at_the_top_Å": "O 1.97, O 1.98, O 2.00, O 2.21, O 2.42, O 2.44", "next_site_eV": 1.61, "neighbours_there_Å": "O 1.94, O 1.94, O 1.95, O 2.02, O 2.08", "guest_moves_Å": 3.5, "film's_largest_move_Å": 2.3, "lesser_sites_passed": 1}, {"top_eV": 2.15, "neighbours_at_the_top_Å": "O 1.88, O 1.97, O 2.01, O 2.32, O 2.42", "next_site_eV": 1.74, "neighbours_there_Å": "O 1.93, O 2.04, O 2.06, O 2.08, O 2.15, O 2.17", "guest_moves_Å": 3.0, "film's_largest_move_Å": 1.1, "lesser_sites_passed": 2}, {"top_eV": 1.9, "neighbours_at_the_top_Å": "O 1.98, O 2.04, O 2.05, O 2.06, O 2.08, O 2.19", "next_site_eV": 1.3, "neighbours_there_Å": "O 1.95, O 1.98, O 2.01, O 2.03, O 2.11, O 2.15", "guest_moves_Å": 0.3, "film's_largest_move_Å": 1.2}, {"top_eV": 1.88, "neighbours_at_the_top_Å": "O 1.88, O 1.91, O 1.93, O 2.44, O 2.62", "next_site_eV": 0.84, "neighbours_there_Å": "O 1.97, O 1.99, O 2.01, O 2.08, O 2.27", "guest_moves_Å": 2.8, "film's_largest_move_Å": 0.4}, {"top_eV": 1.54, "neighbours_at_the_top_Å": "O 2.05, O 2.17, O 2.21, O 2.29, O 2.50", "next_site_eV": 1.17, "neighbours_there_Å": "O 1.98, O 2.04, O 2.05, O 2.10", "guest_moves_Å": 2.9, "film's_largest_move_Å": 0.4, "lesser_sites_passed": 1}, {"top_eV": 1.82, "neighbours_at_the_top_Å": "O 1.91, O 1.97, O 1.99, O 2.14, O 2.50", "next_site_eV": 0.62, "neighbours_there_Å": "O 2.05, O 2.08, O 2.15, O 2.21, O 2.37, O 2.45", "guest_moves_Å": 3.7, "film's_largest_move_Å": 0.5}], "film's_bonds_changed_at_the_end": "none", "lasting_change_in_the_film_eV": 0.0}}, "cell 3": {"search": "6 paths that a learned potential proposed, 540 pulls and 35 bands met 160 sites and 49 converged saddles, in 17,562 force calls, of which the last 3,825 gained little or nothing. It had gone on from a lower site that was found after it first ended.", "barrier_eV": {"r²SCAN": 2.1, "r²SCAN+rVV10": 2.12, "PBEsol": 1.92, "HSE06": 2.0, "DD-PBE0": 2.02}, "r²SCAN": {"lowest_site": {"film's_bonds_changed": {"broken": {"Ti–O": 5}, "made": {"Ti–O": 6}}, "neighbours_Å": "O 1.96, O 2.03, O 2.03, O 2.04, O 2.07", "guest's_Bader_charge_e": 1.77, "cell's_moment_μB": 0, "film's_strain_energy_eV": 1.92, "atoms_within_3.6_Å_of_the_guest_xyz": "O 1.38 0.13 1.40; O -1.42 0.25 1.43; O 0.38 -1.78 -0.90; O -1.76 -0.24 -1.01; O 0.19 1.11 -1.74; Ti -1.45 -2.30 -1.58; Ti -3.15 -0.17 0.31; Ti -1.62 0.73 -2.65; Ti 1.84 1.06 -2.45; O 3.00 0.22 -1.33; O -2.60 -2.17 0.04; Ti 1.43 -1.02 2.95; Ti -1.90 2.31 1.88; O -0.04 2.76 2.22; Ti 2.97 1.12 1.61; O -0.42 -1.50 3.22; Ti 1.43 -2.39 -2.25"}, "highest_top": {"distance_from_the_lowest_site_Å": 10.5, "film's_bonds_changed_since_then": {"broken": {"Ti–O": 7}, "made": {"Ti–O": 6}}, "neighbours_Å": "O 1.84, O 1.90, O 1.99, O 2.08, O 2.58", "guest's_Bader_charge_e": 1.74, "cell's_moment_μB": 0, "film's_strain_energy_eV": 2.24, "atoms_within_3.6_Å_of_the_guest_xyz": "O 1.60 -0.34 -0.85; O -0.99 0.23 1.61; O -1.60 0.05 -1.19; O 0.73 1.93 0.16; O 1.01 -1.93 1.38; Ti -2.64 -0.07 0.62; Ti 2.56 1.20 -0.30; O -2.14 -1.88 0.08; Ti -0.82 2.20 1.65; Ti 1.93 -2.17 -0.82; Ti -1.63 -1.91 -1.81; O -2.32 2.02 0.62; O 0.27 -3.06 -1.02; O -1.24 2.74 -1.76; O 1.62 -0.40 3.10; O 3.34 0.39 1.12; Ti 0.18 -1.74 3.09; Ti -2.00 1.34 -2.62"}, "hops": [{"top_eV": 1.49, "neighbours_at_the_top_Å": "O 1.97, O 1.97, O 1.99, O 1.99, O 2.13", "next_site_eV": 0.71, "neighbours_there_Å": "O 1.95, O 1.98, O 1.99, O 2.08, O 2.08", "guest_moves_Å": 0.4, "film's_largest_move_Å": 1.6, "lesser_sites_passed": 1}, {"top_eV": 1.52, "neighbours_at_the_top_Å": "O 1.91, O 2.00, O 2.07, O 2.57", "next_site_eV": 1.14, "neighbours_there_Å": "O 2.01, O 2.02, O 2.09, O 2.10, O 2.17, O 2.34", "guest_moves_Å": 2.1, "film's_largest_move_Å": 0.4}, {"top_eV": 1.8, "neighbours_at_the_top_Å": "O 1.92, O 1.93, O 1.96, O 2.41, O 2.54", "next_site_eV": 0.9, "neighbours_there_Å": "O 2.01, O 2.02, O 2.03, O 2.11, O 2.21, O 2.23", "guest_moves_Å": 2.8, "film's_largest_move_Å": 0.8}, {"top_eV": 1.87, "neighbours_at_the_top_Å": "O 1.92, O 2.04, O 2.04, O 2.17, O 2.43, O 2.59, O 2.67", "next_site_eV": 0.22, "neighbours_there_Å": "O 1.99, O 2.05, O 2.05, O 2.12, O 2.18, O 2.32", "guest_moves_Å": 4.4, "film's_largest_move_Å": 1.2, "lesser_sites_passed": 6}, {"top_eV": 1.41, "neighbours_at_the_top_Å": "O 1.90, O 1.91, O 2.04, O 2.07, O 2.40, O 2.61", "next_site_eV": 0.6, "neighbours_there_Å": "O 1.98, O 1.99, O 1.99, O 2.09, O 2.11", "guest_moves_Å": 2.6, "film's_largest_move_Å": 1.4, "lesser_sites_passed": 1}, {"top_eV": 2.1, "neighbours_at_the_top_Å": "O 1.84, O 1.90, O 1.99, O 2.08, O 2.58", "next_site_eV": 0.99, "neighbours_there_Å": "O 1.91, O 1.96, O 2.04, O 2.11, O 2.11", "guest_moves_Å": 3.8, "film's_largest_move_Å": 0.7, "lesser_sites_passed": 2}], "film's_bonds_changed_at_the_end": {"broken": {"Ti–O": 8}, "made": {"Ti–O": 7}}, "lasting_change_in_the_film_eV": -0.52}}}, "run_times": ["further relaxations at one charge, in r²SCAN at the searches' cutoff, in our DFT code, 3 runs (109 atoms): 1,257 to 2,685 s each on 8 vCPUs (AMD EPYC, AMD EPYC 9755, Intel Xeon).", "a stretch of the search for hops, in r²SCAN at the searches' cutoff, in our DFT code, 8 runs (109 atoms): 1,004 to 7,755 s each on 16 vCPUs (AMD EPYC, Intel Xeon, Intel Xeon 6975P-C).", "bands that could complete a lower chain, in r²SCAN at the searches' cutoff, in our DFT code, 4 runs (109 atoms): 32 to 54 s each on one H100.", "single points in r²SCAN, with the search for lower states, in our DFT code, 12 runs (108 to 109 atoms): 84 to 598 s each on 8 vCPUs (AMD EPYC, AMD EPYC 9755, Intel Xeon).", "single points in r²SCAN, then r²SCAN+rVV10, then PBEsol, with the search for lower states, in our DFT code, 8 runs (109 atoms): 119 to 266 s each on 8 vCPUs (AMD EPYC, AMD EPYC 9755, Intel Xeon).", "single points in HSE06, then DD-PBE0, with the search for lower states, in our DFT code, 8 runs (109 atoms): 15 to 32 s each on one H100.", "relaxations of the film with the guest taken out, in r²SCAN at the searches' cutoff, in our DFT code, 4 runs (108 atoms): 137 to 385 s each on 4 vCPUs (AMD EPYC, AMD EPYC 9755, Intel Xeon).", "searches for saddles and their ends with a learned potential, and not DFT, 4 runs (109 atoms): 381 to 699 s each on one shared H100.", "saddles from proposed paths, in r²SCAN at the searches' cutoff, in our DFT code (109 atoms): 773 s on 8 vCPUs (AMD EPYC).", "a stretch of the search for hops, in r²SCAN at the searches' cutoff, in our DFT code, 2 runs (109 atoms): 290 to 748 s each on one H100.", "saddles from proposed paths, in r²SCAN at the searches' cutoff, in our DFT code (109 atoms): 77 s on one H100."]}